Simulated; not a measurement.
{"formula": "C15H16N4O", "space_group": "P-1", "property": "refractive index and optical absorption", "method": {"name": "r²SCAN+rVV10 by independent particles, moved to HSE06's gap, without excitons, local fields, phonons or spin–orbit coupling", "program": "dft", "known_error": "In our tests on three crystals of molecules or rare-gas atoms the refractive index was 6 to 9% too high, partly because their relaxed cells are denser than the measured ones."}, "notes": ["Local fields, which are strong in a molecule or a molecular ion, would lower the index most along its bonds, and can halve the birefringence, though they hardly changed a carbonate's.", "The onsets rest on HSE06's gap, which is too narrow in such crystals, and leave out excitons, which lower a real edge and so take back much of that error, or reverse it. In our two tests, that gap lay 0.3 and 0.4 eV above the measured edge of absorption.", "Coordinates of k are in the reciprocal axes of the conventional cell.", "The remaining notes are on the crystal's structure and ground state.", "In a crystal of molecules, the gap in r²SCAN+rVV10 was typically 35 to 45% narrower than by G₀W₀ in our tests."], "values": {"refractive_index_at_long_wavelengths": 1.79, "electronic_permittivity": 3.2, "refractive_index_at_589_nm": 1.85, "refractive_index_at_589_nm_by_polarisation": {"at 47° from a": 1.56, "at 32° from c": 1.89, "at 29° from b": 2.05}, "birefringence_at_long_wavelengths": 0.416, "birefringence_at_589_nm": 0.486, "abbe_number": 18, "onset_of_direct_absorption_at_1_per_μm_eV": 4.06, "onset_above_band_gap_eV": 0.0, "onset_of_direct_absorption_at_10_per_μm_eV": 4.11, "direct_absorption_at_589_nm_per_μm": 0, "efficiency_of_an_ideal_solar_cell_0.5_μm_thick_by_direct_absorption_percent": 0.0}, "structure": {"cell": {"a": 6.221, "b": 8.366, "c": 13.401, "alpha": 102.95, "beta": 94.24, "gamma": 107.06}, "sites": [["C", "2i", 0.0517, 0.1567, 0.4121], ["C", "2i", 0.0801, 0.875, 0.3353], ["C", "2i", 0.1231, 0.1642, 0.7309], ["C", "2i", 0.1509, 0.8825, 0.6538], ["C", "2i", 0.1584, 0.6059, 0.1355], ["C", "2i", 0.1664, 0.0367, 0.407], ["C", "2i", 0.198, 0.746, 0.3343], ["C", "2i", 0.2189, 0.6303, 0.2424], ["C", "2i", 0.238, 0.0434, 0.7249], ["C", "2i", 0.2873, 0.1216, 0.1633], ["C", "2i", 0.3263, 0.506, 0.2488], ["C", "2i", 0.3254, 0.1978, 0.9946], ["C", "2i", 0.3424, 0.6767, 0.8643], ["C", "2i", 0.3986, 0.2632, 0.1113], ["C", "2i", 0.4262, 0.5006, 0.3479], ["H", "2i", 0.0709, 0.6719, 0.0949], ["H", "2i", 0.1173, 0.2807, 0.4691], ["H", "2i", 0.1027, 0.091, 0.1517], ["H", "2i", 0.1409, 0.1547, 0.9741], ["H", "2i", 0.1943, 0.2908, 0.785], ["H", "2i", 0.2423, 0.7896, 0.6485], ["H", "2i", 0.2699, 0.5817, 0.9067], ["H", "2i", 0.2807, 0.7868, 0.8891], ["H", "2i", 0.3231, 0.065, 0.4586], ["H", "2i", 0.2845, 0.6218, 0.7815], ["H", "2i", 0.3483, 0.1596, 0.246], ["H", "2i", 0.3275, 0.0047, 0.1284], ["H", "2i", 0.3977, 0.076, 0.7751], ["H", "2i", 0.3848, 0.0873, 0.9677], ["H", "2i", 0.3999, 0.2961, 0.9548], ["H", "2i", 0.4401, 0.6178, 0.5018], ["O", "2i", 0.4654, 0.5948, 0.6323], ["N", "2i", 0.2179, 0.4763, 0.0817], ["N", "2i", 0.2843, 0.739, 0.4246], ["N", "2i", 0.3195, 0.415, 0.1499], ["N", "2i", 0.3912, 0.6218, 0.4273]], "relaxed_in": "r²SCAN+rVV10", "starting_structure": "a measured one from the Crystallography Open Database"}, "ground_state": {"method": "r²SCAN+rVV10", "program": "dft", "energy_above_hull_meV_per_atom": 197, "magnetic_order": "none"}, "notes_on_the_results": {"notes": ["Every transition is moved up by 0.76 eV, which makes the least direct gap 4.06 eV, as in HSE06. That is also its band gap.", "The transition across r²SCAN+rVV10's least direct gap, at the zone-boundary point k = (0, 0.5, −0.5), is allowed: its Kane energy 2|p|²/m is 1.31 eV, as a mean over polarisations. That is summed over the 2 transitions within about 0.03 eV of the lowest. Another strong transition lies only 0.11 eV higher, and isn't counted.", "Some polarisation reaches 1 per μm at 4.06 eV, and at 4.30 eV all of them do, a spread of 0.24 eV. The first polarisation lies at 23° from b and the last at 39° from a, 90° apart.", "Up to 11 eV, the mean ε₂, smoothed by 0.1 eV, has peaks of 4.5 at 4.4 eV, 3.3 at 5.5 eV, 3.4 at 6.2 eV and 1.2 at 8.0 eV.", "The remaining notes are on the crystal's structure and ground state.", "Its volume ends 6% smaller than in the measured structure from which it began. The calculation leaves out thermal and zero-point expansion."]}, "run_times": {"this_property": ["HSE06 single point with band energies (72 atoms, 12 k-points, bands at 6 k-points): 24 s on 32 vCPUs (Intel Xeon).", "r²SCAN+rVV10 single point with independent-particle optics (72 atoms, 30 k-points, 265 bands, k·p interpolation between the k-points): 63 s on 16 vCPUs (Intel Xeon).", "r²SCAN+rVV10 single point with independent-particle optics (72 atoms, 30 k-points, 1 k-point for the optics, 98 empty bands): 43 s on 16 vCPUs (Intel Xeon).", "Together these used 41 vCPU-minutes."]}}